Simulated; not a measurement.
{"formula": "PbTe", "space_group": "Fm-3m", "property": "the gap in a hybrid whose exact exchange follows the crystal's screening at every distance", "method": {"name": "a range-separated dielectric-dependent hybrid, starting from the crystal as relaxed in r²SCAN+rVV10", "program": "dft", "run_in": "DD-RSH-CAM", "by_quantity": ["band gap: DD-RSH-CAM; without spin–orbit coupling, which may invert its bands"], "in_general": "DD-RSH-CAM (Chen et al., 2018, Phys. Rev. Materials 2, 073803) has full exact exchange at short range, and at long range a share 1/ε∞, by r²SCAN. Elements beyond Ni bring spin–orbit coupling, except beside some lanthanides. Zero-point motion is omitted. On 37 semiconductors without O or Cu, at measured cells, its mean error was 0.16 eV, and plain HSE06's 0.22. Many oxides' gaps are 0.5 to 1 eV too wide. The DFT code gives the permittivity, the screening and the levels. Our own scripts fit the range, and find the band edges, taking levels between the k-mesh's points from a like hybrid of shorter range."}, "notes": ["The share at long range is the inverse of the electronic permittivity, which by perturbation theory in r²SCAN is 23.5."], "caution": "Some of these results are doubtful; see the notes after them.", "values": {"band_gap_by_DD-RSH-CAM_in_eV": null, "excess_of_the_least_direct_gap_over_the_band_gap_by_DD-RSH-CAM_in_eV": null, "electronic_permittivity_by_r²SCAN": 23.45, "inverse_range_of_the_screening_in_Å⁻¹": 1.15}, "structure": {"cell": {"a": 6.492}, "sites": [["Pb", "4a", 0, 0, 0], ["Te", "4b", 0.5, 0.5, 0.5]], "relaxed_in": "r²SCAN+rVV10", "starting_structure": "a measured one from the Crystallography Open Database"}, "notes_on_the_results": {"notes": ["The DFT code calculated the crystal as relaxed in r²SCAN+rVV10, with no atom moved, and made its orbitals self-consistent in the dielectric-dependent hybrid DD-RSH-CAM. Here its share of exact exchange falls from 100% at short range to 4.3% at long range, and the rest is PBE's. The share is half way down when two electrons are 0.41 Å apart.", "The inverse range, μ = 1.15 Å⁻¹, is fitted to the screening, as calculated at 282 wavevectors in the random-phase approximation on r²SCAN's bands.", "Band gap in DD-RSH-CAM, without spin–orbit coupling: 0.93 eV, direct, at L.", "The gap with the coupling isn't given. The coupling leaves r²SCAN with a gap of only 0.10 eV, so this calculation can't rule out that it inverts the bands, which this hybrid would misjudge."]}, "run_times": {"this_calculation": ["r²SCAN DFPT permittivity and Born charges with their ground state (2 atoms, 7×7×7 k-mesh, 12×12×12 non-uniform k-mesh for the field's response in a reduced basis): 47 s on 4 vCPUs (Intel Xeon).", "RPA@r²SCAN dielectric matrix at one q-point with its ground state (2 atoms, 2×2×2 k-mesh, 614 empty bands, 150 eV screening cutoff): 4 s on 4 vCPUs (Intel Xeon).", "DD-RSH-CAM single point (2 atoms, 6×6×6 k-mesh): 8 s on 16 vCPUs (Intel Xeon).", "DD-RSH-CAM's screened stand-in single point with band energies (2 atoms, 6×6×6 k-mesh, bands at 1 k-point): 9 s on 16 vCPUs (Intel Xeon).", "r²SCAN+SOC single point with band energies (2 atoms, 5×5×5 k-mesh, with a search for the band edges over many further k-points): 11 s on 4 vCPUs (Intel Xeon).", "Together these used 8.7 vCPU-minutes."]}}